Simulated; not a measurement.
{"formula": "(S8)3(PBr3)", "space_group": "R3m", "property": "electric field gradients and quadrupole couplings", "method": {"name": "r²SCAN+rVV10", "program": "dft", "known_error": "In our tests on 74 crystals, 83 quadrupole couplings of various elements lay typically 10% from the measured ones, and within 25% four times in five, though small ones can be far off."}, "notes": ["The gradients are for atoms at rest. Vzz is the tensor's principal value of largest size. A coupling is the size of eQVzz/h, for the isotope's tabulated quadrupole moment Q (Stone, IAEA, INDC(NDS)-0833, 2021). A site's number counts its element's sites in the structure's order.", "The remaining notes are on the crystal's structure and ground state.", "In a crystal of molecules, the gap in r²SCAN+rVV10 was typically 35 to 45% narrower than by G₀W₀ in our tests."], "values": {"sites": {"P": {"Vzz_1e21_V_per_m2": -9.22, "asymmetry": 0.0}, "S1": {"Vzz_1e21_V_per_m2": -25.7, "asymmetry": 0.56, "isotope": "33S", "quadrupole_coupling_size_MHz": 43.2, "highest_NQR_line_MHz": 22.7}, "S2": {"Vzz_1e21_V_per_m2": -25.5, "asymmetry": 0.55, "isotope": "33S", "quadrupole_coupling_size_MHz": 42.8, "highest_NQR_line_MHz": 22.5}, "S3": {"Vzz_1e21_V_per_m2": -25.8, "asymmetry": 0.55, "isotope": "33S", "quadrupole_coupling_size_MHz": 43.2, "highest_NQR_line_MHz": 22.7}, "S4": {"Vzz_1e21_V_per_m2": -26.0, "asymmetry": 0.54, "isotope": "33S", "quadrupole_coupling_size_MHz": 43.6, "highest_NQR_line_MHz": 22.9}, "S5": {"Vzz_1e21_V_per_m2": -25.8, "asymmetry": 0.56, "isotope": "33S", "quadrupole_coupling_size_MHz": 43.3, "highest_NQR_line_MHz": 22.8}, "Br": {"Vzz_1e21_V_per_m2": 58.6, "asymmetry": 0.04, "Vzz_axis": "towards a neighbouring P", "isotope": "79Br", "quadrupole_coupling_size_MHz": 437, "highest_NQR_line_MHz": 219}}}, "structure": {"cell": {"a": 24.364, "c": 4.312}, "sites": [["P", "3a", 0, 0, 0.0344], ["S", "9b", 0.0908, 0.9092, 0.1921], ["S", "9b", 0.203, 0.797, 0.2757], ["S", "18c", 0.0368, 0.2106, 0.4315], ["S", "18c", 0.0393, 0.423, 0.9053], ["S", "18c", 0.1169, 0.3687, 0.4955], ["Br", "9b", 0.2857, 0.7143, 0.4671]], "relaxed_in": "r²SCAN+rVV10", "starting_structure": "a guess, made by putting other elements into another crystal's structure, and relaxing or resizing it with learned potentials"}, "ground_state": {"method": "r²SCAN+rVV10", "program": "dft", "energy_above_hull_meV_per_atom": 8, "magnetic_order": "none"}, "notes_on_the_results": {"notes": ["Among the atoms of Br, Vzz lies along 3 different directions.", "By Löwdin's projections, Br's p orbital along the axis of Vzz holds 1.34 electrons, and the two across it 1.92 each on average. These counts move charge from anions to cations, so they compare only between sites with like neighbours, and to about 0.03 electron. In our tests such counts followed large changes of a gradient, but not always those of about 10%."]}, "run_times": {"this_property": ["r²SCAN+rVV10 single point with electric field gradients (28 atoms, 64 k-points): 21 s on 16 vCPUs (Intel Xeon).", "r²SCAN+rVV10 single point (28 atoms, 64 k-points): 17 s on 16 vCPUs (AMD EPYC).", "Together these used 10 vCPU-minutes."]}}